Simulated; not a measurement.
{"formula": "NiCoPd2Te6", "space_group": "R3", "property": "orbital make-up of the electronic states", "method": {"name": "r²SCAN, with Löwdin's projections of the states", "program": "our DFT code", "known_error": "In our tests on 61 crystals, our DFT code and VASP agreed within 0.05 eV on a centre and 1 point on a share nine times in ten, but another choice of orbitals often changes a share by 10 to 60% of itself, and typically moves a centre by 0.1 eV, or by 0.3 for an early metal's d and 0.7 for a metal's p."}, "notes": ["Our DFT code projects the states on free atoms' orbitals, made orthogonal by Löwdin's method, and our own script averages over energy, so counts and shares are approximate.", "A shell's centre is the mean energy of the middle 80% of its filled states, over all its element's atoms, and its marks are the means around their 10% and 90% points. Its count includes its share of the bonds, so a formally empty shell has one too.", "Energies are from the Fermi level, and states are counted down to −12 eV, or −17 for Te 5s and Te 5p. A shell may have gaps between its marks, so its centre is a mean and needn't be a level. Weight in a distant band can pull a mark far out, and the centre too.", "Densities of states are of both spins, and are converged to about 5%, except beside narrow peaks and in dips. Those at the Fermi level are averaged over about 0.1 eV, so beside a steep edge they take in its tail.", "The rest of the states lies in shells that aren't named, such as most elements' outer s, or in no orbital, as between the atoms. Most metals' empty p shells aren't projected on, so their neighbours' counts and shares take in part of that weight.", "These states are calculated without spin–orbit coupling, which would split Te 5p.", "The remaining notes are on the crystal's structure and ground state.", "r²SCAN can give a metal moments that are too large, or that the real one lacks, and can choose the wrong order."], "structure": {"cell": {"a": 6.789, "c": 17.515}, "sites": [["Ni", "3a", 0, 0, 0], ["Co", "3a", 0, 0, 0.5012], ["Pd", "3a", 0, 0, 0.302], ["Pd", "3a", 0, 0, 0.8029], ["Te", "9b", -0.0189, 0.632, 0.2363], ["Te", "9b", 0.0362, 0.3559, 0.0704]], "relaxed_in": "r²SCAN", "starting_structure": "a calculated one from the Alexandria database"}, "values": {"filled_shells": {"Ni 3d": {"electrons_per_atom": 8.8, "centre_eV": -2.42, "lower_mark_eV": -4.0, "upper_mark_eV": -1.3}, "Co 3d": {"electrons_per_atom": 7.9, "centre_eV": -1.91, "lower_mark_eV": -3.8, "upper_mark_eV": -0.8}, "Pd 4d": {"electrons_per_atom": 9.2, "centre_eV": -3.8, "lower_mark_eV": -5.4, "upper_mark_eV": -2.2}, "Te 5s": {"electrons_per_atom": 1.9, "centre_eV": -11.79, "lower_mark_eV": -12.9, "upper_mark_eV": -7.4}, "Te 5p": {"electrons_per_atom": 4.2, "centre_eV": -3.51, "lower_mark_eV": -5.9, "upper_mark_eV": -0.9}}, "states_at_the_fermi_level_per_eV_per_atom": 0.55, "mean_states_per_eV_per_atom_in_ranges_from_the_fermi_level": {"−1.5 to 0 eV": 0.69, "−0.3 to 0 eV": 0.48, "0 to 0.3 eV": 0.63, "0 to 1.5 eV": 0.63}, "shares_at_the_fermi_level_percent": {"Te 5p": 56, "Pd 4d": 13, "Co 3d": 13, "Ni 3d": 9, "Te 5s": 4, "the rest": 4}, "states_at_the_fermi_level_per_eV_per_atom_of_its_element": {"Ni 3d": 0.5, "Co 3d": 0.73, "Pd 4d": 0.37, "Te 5s": 0.038, "Te 5p": 0.52}}, "ground_state": {"method": "r²SCAN", "program": "our DFT code", "energy_above_hull_meV_per_atom": 82, "magnetic_order": "ferromagnetic"}, "notes_on_the_results": {"notes": ["Within 1.5 eV of the Fermi level the density of states, per eV and atom and averaged over about 0.1 eV, is highest (1.08) at −1.25 eV. Within 1.5 eV of the Fermi level it is lowest (0.44) at +0.40 eV."]}, "run_times": {"this_property": ["Our DFT code, r²SCAN single point with density of states (10 atoms, 7×7×7 k-mesh, 12×12×12 k-mesh for the density of states, spin-polarised): 5.7 min on 16 vCPUs (Intel Xeon)."]}}